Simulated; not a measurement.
{"formula": "Ba2MgAg2", "space_group": "P4/mbm", "property": "optical response and colour of a metal", "method": {"name": "r²SCAN", "program": "dft", "known_error": "In our tests on 21 metals, its reflectance near 633 nm missed the measured one by 4 percentage points in the median, but by 19 to 28 in copper, TiN and AuAl₂, and in an earlier test by 38 in VN."}, "notes": ["The spectrum is that of independent particles, without local fields or spin–orbit coupling. The free electrons' damping isn't calculated, but taken as 0.1 eV. The transitions between bands are smeared by 0.1 eV, and their lifetimes, which would smooth peaks and dips, are left out.", "A reflectance is a flat surface's at normal incidence, and the colour is that of its mirror reflection in daylight. They and ε are means over polarisations. The film is free-standing and has that mean ε, and the sunlight is AM1.5G. The sphere is far smaller than the wavelength, and a value for a range is a mean over photon energy. The dip is the lowest clear local minimum from 390 to 750 nm, and its place is only rough.", "r²SCAN puts the filled d bands of Ag too high, so any transitions from them begin too low, in a true metal by some tenths of an eV.", "The lowest plasmon is taken as the first energy at which ε₁ rises through zero with an ε₂ under 2, or under 5 if that zero is sharp. The strongest peak of energy loss can lie far higher."], "values": {"unscreened_plasma_energy_of_free_electrons_eV": 3.13, "least_unscreened_plasma_energy_over_polarisations_eV": 2.96, "polarisation_of_plasmon_and_onset": "none, as they are those of the mean ε", "lowest_plasmon_eV": 7.64, "interband_onset_eV": null, "reflectance_percent": {"450 nm": 49, "550 nm": 52, "633 nm": 65, "650 nm": 65}, "permittivity_at_633_nm": {"ε1": -8.8, "ε2": 8.3}, "dip_in_reflectance": {"wavelength_nm": 400, "reflectance_percent": 45}, "interband_ε2": {"0.5 eV": 71, "0.75 eV": 43, "1 eV": 23, "1.25 eV": 21, "1.5 eV": 17, "2 eV": 7.5, "3 eV": 5.8, "5 eV": 2.6}, "plasmonic_quality_−ε1/ε2_at_633_nm": 1.1, "colour_CIELAB": {"L*": 78, "a*": 9, "b*": 6, "C*": 11}, "sunlight_absorbed_by_an_opaque_piece_percent": 38, "daylight_through_a_10_nm_film_percent": 50, "width_of_hyperbolic_range_eV": 0.0, "absorption_of_a_small_sphere_in_water_um2_per_um3": {"400 to 700 nm": 35, "700 to 1350 nm": 7.4}, "mean_interband_ε2_from_800_to_2500_nm": 32}, "structure": {"cell": {"a": 8.533, "c": 4.627}, "sites": [["Ba", "4g", 0.1791, 0.6791, 0], ["Mg", "2b", 0, 0, 0.5], ["Ag", "4h", 0.3807, 0.8807, 0.5]], "relaxed_in": "r²SCAN", "starting_structure": "a calculated one from the Alexandria database"}, "ground_state": {"method": "r²SCAN", "program": "dft", "energy_above_hull_meV_per_atom": 40, "magnetic_order": "none"}, "notes_on_the_results": {"notes": ["The free electrons' plasma energy is 3.13 eV (3.2 across c and 3.0 along c). The mean ε₁ first rises through zero at 4.95 eV, but with an ε₂ of 2.5 that is too damped to count as a plasmon. With such a loss a zero counts only if its width is under a fifth of its energy, and this one's width is 2.55 eV. The lowest zero that is sharp, or has little loss, is the plasmon at 7.64 eV. By axis, the lowest plasmons are: 7.74 eV across c and 7.45 eV (a zero at 2.29 eV is too damped) along c.", "Up to 8 eV, the mean ε₂ of the transitions between bands has a local peak of 3.0 at 5.7 eV. It is already over 1 at 0.3 eV, the lowest energy that is looked at, so no onset is given. A clear window, in which it stays under 1 just above the plasmon, is looked for only where the plasmon lies under 5 eV.", "At 633 nm, by axis, ε is −12 + 9.4i across c and −3.4 + 6.1i along c. Depending on the polarisation, it reflects 72% across c and 50% along c, a contrast of 22 points.", "Between 0.5 and 5 eV, a small sphere of it in water absorbs with its most prominent peak at 3.87 eV, where its cross-section for each volume is 122 μm² per μm³ and ε is −2.6 + 2.7i for the polarisation that absorbs most. The sphere's plasmon needs ε₁ near −3.5 and a small ε₂.", "From 4.82 eV to 5.24 eV, ε₁ is negative for one polarisation and positive for another, and that is the widest of several such stretches. But to count as hyperbolic it has to be larger in size than ε₂ in both, and no such range is 0.05 eV wide. Within that stretch it comes nearest at 4.90 eV, where ε is −0.34 + 2.6i across c and 0.36 + 2.4i along c.", "The remaining notes are on the crystal's structure and ground state.", "Another structure of this formula, one from Alexandria in space group C2/m, lies 20 meV per atom below the crystal."]}, "run_times": {"this_property": ["r²SCAN single point with independent-particle optics (10 atoms, 180 k-points, 45-point k-mesh for the optics, 180 bands, k·p interpolation between the k-points): 61 s on 4 vCPUs (AMD EPYC)."]}}